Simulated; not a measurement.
{"formula": "YCu4In6", "space_group": "I-42m", "property": "Bader charges", "method": {"name": "r²SCAN, with Bader's analysis of the density", "program": "our DFT code", "known_error": "In our tests on over 100 crystals, our DFT code's and VASP's mean charges of an element differed by 0.01 e in the median, and by about 0.3 e at most, in perchlorates, where our DFT code's match a calculation with all the electrons."}, "notes": ["A Bader charge is not an oxidation state: in a salt it's usually smaller, and in an alloy it also counts how the atoms share the space.", "Our own script averages the atoms' charges, and gives any maximum of the density on a bond between two like atoms of a non-metal or metalloid to those atoms.", "Electrons between the atoms, as in an electride, count as an atom's unless the density has a maximum there."], "values": {"mean_charges_e": {"Y": 1.55, "Cu": -0.37, "In": -0.01}, "mean_basin_volumes_Å3": {"Y": 18.0, "Cu": 14.9, "In": 23.8}}, "structure": {"cell": {"a": 6.764, "c": 9.638}, "sites": [["Y", "2a", 0, 0, 0], ["Cu", "8i", 0.16, 0.16, 0.4327], ["In", "4c", 0, 0.5, 0], ["In", "8i", 0.1878, 0.1878, 0.7148]], "relaxed_in": "r²SCAN", "starting_structure": "a calculated one from the Alexandria database"}, "ground_state": {"method": "r²SCAN", "program": "our DFT code", "energy_above_hull_meV_per_atom": 44, "magnetic_order": "none"}, "run_times": {"this_property": ["Our DFT code, r²SCAN single point with Bader charges (11 atoms, 432 k-points): 56 s on 4 vCPUs (Intel Xeon)."]}}